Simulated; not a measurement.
{"material": "amorphous SiO₂/largely crystalline HfO₂ with an oxide layer of 75% Ga and 25% Ge", "family": "dipole layers between amorphous silica and largely crystalline hafnia", "design": {"dopant": "Ge", "codopant": "Ga", "share": 75}, "added_cations_1e14_per_cm2": {"Ga": 5.44, "Ge": 1.81}, "method": "Learned potentials made this structure. NEP89 quenched the two films, and PET-MAD relaxed them, and then, with every mass set to 25 u, melted the middle of the stack at 5000 K, held it at 3200 K for 4.5 ps, cooled it to 1400 K in 9 ps and then to 100 K, and relaxed it. r²SCAN at 500 eV (PAW, Γ point, dipole correction) then relaxed it for up to 12 steps, towards 0.12 eV/Å. Atoms tagged 0 stayed where the potentials put them, and those tagged 2 moved as one body. The undoped stacks' and crystalline oxides' values were calculated beforehand in the DFT code, with the same PAW files. A threshold shift is the vacuum step of a blank, which is the same stack with a layer of HfO₂, less this stack's.", "check_against_measurements": "This method missed its check: for six elements, differences between mean shifts were 0.32 V off, where 0.25 was allowed and predicting no change gives 0.44. That supports a large change's direction, and not its size. The other quantities are unchecked. No measured shift was compared for Ga. No measured shift was compared for Ge.", "limits": "There is no silicon channel, gate metal or fixed charge, and the layer was put at the interface by hand. The potentials have no explicit long-range electrostatics. PET-MAD's energies favour large dipoles more than r²SCAN's do, so it probably exaggerates differences between layers. The slab's free faces can set its gap. The melt's height is fixed by an assumed volume for each oxide, which the added thickness mostly repeats.", "note": "This is one small glass. Its step scatters from glass to glass by 0.6 to 1.2 V, depending on the layer, so only the mean of many is a prediction. A state's shares are as the DFT code divides it among the atoms, and another division would give other shares.", "zero_of_the_shifts": "The blank only adds HfO₂ to HfO₂, which should shift nothing, yet its vacuum step lies 0.26 ± 0.05 V from that of the stack with no layer, for an unknown cause. So the zero of these shifts is unsure by about that much, and those from the blank were mostly more negative than the measured ones.", "threshold_shift_of_all_cells_V": {"mean": 0.175, "standard_error": 0.072, "cells": 128, "mean_from_the_stack_with_no_layer": 0.44}, "r2SCAN": {"vacuum_step_hafnia_less_silica_eV": -1.488, "slab_gap_eV": 3.671, "highest_filled_state_shares": {"O": 0.95, "Si": 0.01, "Hf": 0.02, "Ga": 0.01, "Ge": 0.0}, "lowest_empty_state_shares": {"O": 0.52, "Si": 0.07, "Hf": 0.02, "Ga": 0.36, "Ge": 0.03}, "threshold_shift_V": 0.027, "largest_force_left_eV_per_angstrom": 0.105, "dopants": {"Ga": {"effective_coordination_number": 3.57, "oxygen_bond_angstrom": 1.815, "share_of_its_oxygens_on_Si": 0.42, "share_of_its_oxygens_on_Hf": 0.58}, "Ge": {"effective_coordination_number": 4.0, "oxygen_bond_angstrom": 1.773, "share_of_its_oxygens_on_Si": 0.38, "share_of_its_oxygens_on_Hf": 0.5}}, "Si_O_Si_bridges": 40, "oxygens_on_one_Si": 16, "O_O_bonds": 0}, "structure_from_the_learned_potentials": {"cell_angstrom": [10.5, 10.5, 29.0], "elements": "O Si O O O O O O O O O O O Si Si Si O O Si Si O O O O Si Si O Si Si O Si O Si O O O O Si O Si Si O O O Si O O O O O Si O O O O O O O Si O Si O Si O O Si Si Si Si O O O Hf O O Hf Hf O O O O O O O O O O O O Hf O O O Hf O Hf O O O O O O Hf O Hf O O Hf Hf Hf O O Hf O O O Hf Hf O O O O Hf O Hf Hf O Hf O Hf O Hf O O Hf Hf O O O Hf O O O Hf O O O Ga Ga Ga Ga O O O O Ge O O O Ga O Ge O Ga O", "tags": "011001110001000011001101111100011001001110000010100101100001111000110011111211222221112122211112112122211122112122221122112121221122211222111212111111111111111111111", "positions_angstrom": [[9.02, 7.674, 6.251], [10.156, 10.328, 12.784], [1.778, 9.406, 9.878], [6.569, 7.898, 8.861], [5.704, 0.952, 7.903], [5.295, 7.382, 13.208], [6.223, 9.658, 12.503], [2.558, 1.434, 10.269], [7.184, 9.766, 6.313], [5.627, 4.313, 5.685], [6.888, 3.154, 7.57], [0.659, 0.867, 11.978], [9.786, 10.264, 6.211], [10.114, 6.482, 6.589], [3.222, 9.884, 6.531], [6.782, 3.162, 5.942], [10.258, 8.711, 12.415], [6.293, 9.131, 15.159], [4.653, 4.762, 6.951], [9.652, 3.538, 6.226], [5.684, 6.057, 10.601], [9.35, 6.101, 12.28], [3.261, 10.345, 8.083], [5.803, 2.92, 9.924], [8.805, 4.829, 16.672], [2.209, 7.847, 9.968], [10.398, 10.389, 14.376], [8.996, 7.674, 12.213], [9.175, 4.836, 8.848], [6.327, 1.685, 5.451], [5.993, 0.391, 6.379], [7.195, 10.242, 10.189], [6.411, 8.521, 13.627], [0.166, 2.249, 6.084], [3.303, 5.57, 6.526], [5.949, 5.892, 17.798], [5.41, 5.811, 7.917], [2.508, 6.942, 6.943], [0.716, 7.739, 16.019], [6.234, 3.141, 11.5], [7.72, 8.853, 9.543], [2.224, 7.022, 8.536], [3.272, 8.268, 6.451], [9.987, 6.098, 8.181], [8.67, 9.215, 6.742], [1.891, 0.118, 5.91], [3.395, 2.461, 15.506], [4.352, 3.371, 7.787], [6.602, 1.655, 11.954], [10.084, 5.055, 5.779], [0.534, 0.724, 6.613], [9.733, 4.421, 10.335], [1.067, 7.062, 6.232], [7.558, 4.073, 11.742], [1.224, 6.85, 10.828], [8.748, 9.251, 8.363], [8.274, 3.358, 5.37], [9.363, 3.619, 7.809], [5.638, 2.512, 8.376], [2.795, 1.983, 13.0], [7.179, 0.208, 11.75], [7.418, 4.068, 16.303], [9.108, 4.527, 11.88], [4.597, 10.316, 5.811], [0.81, 0.624, 8.243], [6.348, 6.304, 9.117], [1.844, 1.943, 11.668], [5.86, 0.171, 15.686], [2.168, 0.381, 9.133], [7.698, 5.417, 9.112], [7.907, 7.916, 13.407], [3.661, 7.861, 10.733], [0.237, 7.552, 18.214], [2.19, 3.316, 18.096], [4.882, 0.272, 17.05], [1.99, 0.818, 23.198], [2.029, 10.198, 19.46], [3.571, 6.905, 16.444], [3.739, 7.217, 23.629], [3.739, 10.024, 23.57], [7.238, 10.026, 23.578], [7.241, 1.967, 23.628], [3.74, 4.774, 23.575], [1.313, 5.806, 17.674], [0.106, 6.226, 19.736], [3.686, 6.169, 19.23], [8.98, 4.821, 21.622], [2.711, 9.772, 14.776], [8.988, 7.542, 21.814], [8.989, 0.82, 23.2], [5.488, 10.069, 21.616], [0.336, 0.864, 19.648], [3.774, 3.81, 20.045], [7.458, 2.208, 17.769], [0.23, 8.898, 19.87], [1.99, 6.068, 23.202], [7.248, 3.616, 19.776], [3.722, 8.968, 20.057], [8.979, 10.069, 21.616], [6.988, 0.847, 19.182], [7.238, 4.776, 23.583], [5.489, 4.82, 21.621], [5.491, 0.819, 23.201], [1.644, 3.526, 11.384], [5.488, 4.765, 19.506], [3.789, 0.932, 19.36], [3.739, 1.965, 23.628], [0.24, 3.405, 22.102], [0.416, 2.22, 17.898], [1.984, 4.828, 19.433], [1.987, 4.816, 21.619], [5.31, 3.278, 17.795], [3.742, 8.654, 22.099], [1.99, 2.29, 21.81], [5.49, 7.542, 21.816], [1.987, 10.065, 21.615], [5.345, 10.113, 19.432], [9.034, 4.952, 19.602], [0.237, 10.024, 23.567], [0.24, 7.217, 23.628], [9.222, 3.715, 17.857], [9.14, 1.123, 17.909], [0.24, 8.654, 22.098], [7.08, 1.116, 16.192], [7.24, 3.41, 22.105], [9.045, 10.254, 19.435], [7.241, 7.218, 23.63], [3.74, 3.405, 22.102], [9.731, 5.202, 15.469], [3.662, 3.907, 13.844], [0.241, 1.965, 23.627], [8.988, 6.071, 23.205], [5.492, 2.292, 21.816], [2.14, 8.469, 18.223], [7.197, 7.486, 18.465], [5.491, 6.07, 23.206], [8.99, 2.293, 21.814], [0.238, 4.775, 23.573], [1.88, 0.755, 17.592], [3.602, 1.93, 17.488], [0.232, 3.646, 19.909], [1.99, 7.539, 21.812], [8.936, 8.662, 18.077], [7.239, 8.659, 22.102], [8.664, 0.245, 12.367], [5.149, 0.805, 14.404], [9.947, 3.694, 12.981], [1.068, 9.287, 15.161], [0.204, 3.863, 14.66], [5.676, 4.657, 16.484], [1.749, 5.28, 11.418], [5.316, 8.38, 18.194], [7.301, 6.186, 19.916], [3.325, 5.603, 12.368], [8.748, 6.14, 17.695], [4.556, 6.756, 11.752], [5.027, 3.63, 12.422], [4.832, 4.854, 14.984], [8.379, 7.984, 10.741], [1.93, 6.208, 15.961], [0.311, 2.611, 15.961], [3.705, 7.523, 18.073], [7.198, 8.927, 19.951], [3.35, 0.889, 14.419], [1.863, 4.881, 14.617]]}, "structure_after_r2SCAN": {"cell_angstrom": [10.5, 10.5, 29.0], "elements": "O Si O O O O O O O O O O O Si Si Si O O Si Si O O O O Si Si O Si Si O Si O Si O O O O Si O Si Si O O O Si O O O O O Si O O O O O O O Si O Si O Si O O Si Si Si Si O O O Hf O O Hf Hf O O O O O O O O O O O O Hf O O O Hf O Hf O O O O O O Hf O Hf O O Hf Hf Hf O O Hf O O O Hf Hf O O O O Hf O Hf Hf O Hf O Hf O Hf O O Hf Hf O O O Hf O O O Hf O O O Ga Ga Ga Ga O O O O Ge O O O Ga O Ge O Ga O", "tags": "011001110001000011001101111100011001001110000010100101100001111000110011111211222221112122211112112122211122112122221122112121221122211222111212111111111111111111111", "positions_angstrom": [[9.02, 7.674, 6.251], [10.141, 10.322, 12.672], [1.799, 9.429, 9.902], [6.569, 7.898, 8.861], [5.704, 0.952, 7.903], [5.306, 7.323, 13.162], [6.234, 9.568, 12.393], [2.509, 1.547, 10.162], [7.184, 9.766, 6.313], [5.627, 4.313, 5.685], [6.888, 3.154, 7.57], [0.567, 0.86, 11.782], [9.786, 10.264, 6.211], [10.114, 6.482, 6.589], [3.222, 9.884, 6.531], [6.782, 3.162, 5.942], [10.278, 8.674, 12.415], [6.316, 9.076, 15.06], [4.653, 4.762, 6.951], [9.652, 3.538, 6.226], [5.686, 6.049, 10.585], [9.396, 6.046, 12.21], [3.261, 10.345, 8.083], [5.812, 2.864, 9.91], [8.671, 4.812, 16.241], [2.209, 7.856, 9.961], [10.452, 10.474, 14.238], [9.022, 7.631, 12.174], [9.175, 4.836, 8.848], [6.327, 1.685, 5.451], [5.993, 0.391, 6.379], [7.164, 10.251, 10.122], [6.422, 8.455, 13.537], [0.166, 2.249, 6.084], [3.303, 5.57, 6.526], [5.849, 5.867, 17.347], [5.41, 5.811, 7.917], [2.508, 6.942, 6.943], [0.54, 7.637, 15.609], [6.22, 3.097, 11.464], [7.714, 8.853, 9.528], [2.224, 7.022, 8.536], [3.272, 8.268, 6.451], [9.987, 6.098, 8.181], [8.67, 9.215, 6.742], [1.891, 0.118, 5.91], [3.3, 2.338, 15.263], [4.352, 3.371, 7.787], [6.651, 1.644, 11.962], [10.084, 5.055, 5.779], [0.534, 0.724, 6.613], [9.745, 4.378, 10.297], [1.067, 7.062, 6.232], [7.474, 4.121, 11.663], [1.187, 6.9, 10.821], [8.748, 9.251, 8.363], [8.274, 3.358, 5.37], [9.363, 3.619, 7.809], [5.638, 2.512, 8.376], [2.781, 1.758, 12.832], [7.154, 0.179, 11.687], [7.304, 4.063, 15.821], [9.038, 4.487, 11.792], [4.597, 10.316, 5.811], [0.81, 0.624, 8.243], [6.348, 6.304, 9.117], [1.78, 1.919, 11.579], [5.824, 0.134, 15.46], [2.168, 0.381, 9.133], [7.698, 5.417, 9.112], [7.918, 7.83, 13.361], [3.666, 7.881, 10.708], [0.093, 7.508, 17.769], [2.062, 3.322, 17.683], [4.866, 0.27, 16.835], [1.873, 0.766, 22.734], [1.9, 10.142, 19.03], [3.43, 6.901, 16.025], [3.622, 7.165, 23.165], [3.622, 9.972, 23.106], [7.121, 9.974, 23.114], [7.124, 1.916, 23.164], [3.623, 4.723, 23.111], [1.187, 5.757, 17.252], [-0.013, 6.189, 19.305], [3.573, 6.135, 18.78], [8.863, 4.77, 21.158], [2.696, 9.568, 14.547], [8.872, 7.491, 21.35], [8.872, 0.769, 22.736], [5.371, 10.018, 21.152], [0.216, 0.806, 19.262], [3.672, 3.753, 19.567], [7.357, 2.22, 17.439], [0.106, 8.843, 19.421], [1.873, 6.017, 22.738], [7.144, 3.591, 19.335], [3.609, 8.879, 19.565], [8.862, 10.018, 21.152], [6.904, 0.821, 18.818], [7.121, 4.725, 23.119], [5.372, 4.769, 21.157], [5.374, 0.768, 22.737], [1.714, 3.562, 11.615], [5.368, 4.762, 19.054], [3.664, 0.886, 19.046], [3.622, 1.913, 23.164], [0.124, 3.354, 21.638], [0.3, 2.188, 17.581], [1.864, 4.828, 18.995], [1.87, 4.765, 21.155], [5.249, 3.259, 17.412], [3.625, 8.603, 21.635], [1.874, 2.239, 21.346], [5.373, 7.49, 21.352], [1.87, 10.014, 21.151], [5.237, 10.081, 18.967], [8.906, 4.947, 19.16], [0.12, 9.973, 23.103], [0.124, 7.165, 23.164], [9.078, 3.704, 17.429], [9.027, 1.119, 17.538], [0.123, 8.602, 21.634], [7.016, 1.144, 15.844], [7.123, 3.359, 21.641], [8.911, 10.21, 18.999], [7.124, 7.167, 23.166], [3.624, 3.354, 21.638], [9.643, 5.178, 15.078], [3.457, 3.745, 13.548], [0.124, 1.914, 23.163], [8.871, 6.019, 22.741], [5.375, 2.241, 21.352], [1.991, 8.443, 17.759], [7.076, 7.467, 17.989], [5.374, 6.018, 22.742], [8.873, 2.242, 21.35], [0.122, 4.723, 23.109], [1.804, 0.752, 17.246], [3.508, 1.978, 17.262], [0.108, 3.596, 19.444], [1.873, 7.488, 21.348], [8.814, 8.645, 17.619], [7.122, 8.608, 21.638], [8.637, 0.151, 12.288], [5.063, 0.647, 14.167], [9.8, 3.504, 12.79], [1.022, 9.202, 14.891], [0.103, 3.776, 14.389], [5.576, 4.615, 16.058], [1.641, 5.354, 11.53], [5.201, 8.336, 17.738], [7.183, 6.173, 19.461], [3.321, 5.599, 12.252], [8.628, 6.124, 17.256], [4.543, 6.748, 11.703], [4.948, 3.544, 12.29], [4.514, 4.776, 14.722], [8.397, 7.988, 10.72], [1.821, 6.164, 15.552], [0.242, 2.538, 15.649], [3.578, 7.525, 17.651], [7.075, 8.888, 19.486], [3.279, 0.719, 14.277], [1.685, 4.862, 14.186]]}, "run_times": ["melt and quench of 2 cells with the learned potential PET-MAD, 64 runs (165 atoms): 2,608 to 5,691 s each on 4 vCPUs (AMD EPYC, Intel Xeon).", "r²SCAN relaxation, 128 runs (165 atoms): 103 to 816 s each on 16 vCPUs (AMD EPYC, Intel Xeon).", "HSE06 single point, 4 runs (165 atoms): 396 to 759 s each on 16 vCPUs (AMD EPYC)."]}